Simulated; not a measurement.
{"formula": "Cr2FeB2", "space_group": "Immm", "property": "magnetocrystalline anisotropy and orbital moments", "method": {"name": "r²SCAN with spin–orbit coupling, in the projected form, by second variation, summed by tetrahedra", "program": "dft", "known_error": "On 20 ferromagnetic metals in our tests, given their measured structures and orders, it had the measured easy direction for 16 and the anisotropy constant within a factor of two for 10, but another order can reverse its sign. r²SCAN has no unique form for spins that can tilt. On 60 random magnets with small cells, in the DFT code but with smearing, older PAW data and coarser k-meshes, the spin–orbit part in its multicollinear form, which we trust less, differed from the projected form's by a median of 21%, and had the other sign for 6. In the projected form, second variation came within 10% of self-consistent runs for 56 of the 58 of those that had both."}, "notes": ["The anisotropy is for 0 K, and includes the dipolar energy. We haven't tested the orbital moments against measurements.", "The remaining notes are on the crystal's structure and ground state.", "r²SCAN puts the magnetic metals Cr, Fe and Co too low in energy beside many of their compounds, so one that has been made can seem unstable, most of all where that element is among its competing phases.", "r²SCAN can give a metal moments that are too large, or that the real one lacks, and can choose the wrong order."], "caution": "The crystal's structure or ground state is in some doubt; see the notes after the results.", "values": {"anisotropy_constant_MJ_per_m3": 0.083, "anisotropy_energy_meV_per_magnetic_atom": 0.0077, "easy_axis": "b", "hard_axis": "c", "direction_is_clear_of_the_k_point_error": true, "orbital_moments_μB": {"spins along b": {"Fe": 0.022}, "spins along a": {"Fe": 0.016}}}, "structure": {"cell": {"a": 2.951, "b": 4.509, "c": 6.714}, "sites": [["Cr", "4i", 0, 0, 0.2951], ["Fe", "2b", 0, 0.5, 0.5], ["B", "4g", 0, 0.3075, 0]], "relaxed_in": "r²SCAN", "starting_structure": "a guess, made by putting other elements into another crystal's structure, and relaxing or resizing it with learned potentials"}, "ground_state": {"method": "r²SCAN", "program": "dft", "energy_above_hull_meV_per_atom": 100, "magnetic_order": "antiferromagnetic"}, "notes_on_the_results": {"notes": ["In the calculated order, spins are parallel out to 2.47 Å, and opposed in all of the Cr–Fe pairs at 2.64 Å and in 4/5 of the Cr–Cr pairs at 2.76 Å. The real crystal's pattern can be another.", "Spin–orbit coupling is added to the collinear state by second variation. In r²SCAN the spin moments within atomic spheres are Cr ±1.34, Fe ±1.15 μB. The magnetic atoms are taken to be those of Cr and Fe.", "The easiest direction is b. Spins along a cost 0.0077 meV per magnetic atom more, and along c, the hardest, 0.0512. The barrier between the first two is K = 0.083 MJ/m³, to within about 0.008 from the k-points and how they are summed.", "In meV per magnetic atom, the energy along a less that along b is made of +0.045 from spin–orbit coupling in second variation with smearing, −0.001 from removing the smearing and −0.036 from the dipolar fields between the atoms (without a sample's shape). Half the change in each element's spin–orbit energy is Cr +0.035, Fe +0.009, B +0.000. That splits what two elements cause together equally between them, and would add up to the first part if second order were exact.", "Orbital moments are means over a site's atoms, projected on orthogonalised (Löwdin) atomic orbitals, in second variation, and positive where parallel to the atom's spin.", "The dipolar part is summed over the spin density of the run without spin–orbit coupling. It leaves out each atom's field on itself, taking an atom to be all the points that lie nearest to it. With touching spheres as the atoms, it would be −0.033 meV per magnetic atom, in place of −0.036.", "In its projected form, r²SCAN sees the spin density only along the direction that is being tested, so a tilt of the spins away from that direction has no exchange field.", "The finest k-mesh has 4,000 points. The directions' energies are summed on it by tetrahedra, which have no smearing but converge more slowly with the k-mesh. The density, the spin and orbital moments and the elements' shares have a Gaussian smearing of 0.1 eV. The PAW data and the cutoff, of 561 eV, are the defaults of the DFT code.", "The remaining notes are on the crystal's structure and ground state.", "Another structure of this formula, one built by analogy with a form of Mo₂FeB₂, in space group P4/mbm, lies 74 meV per atom below the crystal."]}, "run_times": {"this_property": ["r²SCAN single point (10 atoms, 500 k-points, spin-polarised): 14 s on 4 vCPUs (Intel Xeon).", "NumPy and SciPy, dipolar sum over the spin density: 3 s on 4 vCPUs (Intel Xeon).", "r²SCAN single point with force-theorem magnetic anisotropy, continued from the converged state (10 atoms, 500 k-points, 4,000-point k-mesh for the non-self-consistent bands, spin-polarised): 3.1 min on 4 vCPUs (Intel Xeon).", "Together these used 14 vCPU-minutes."]}}